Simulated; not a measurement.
{"material": "amorphous Sm₀.₆Al₀.₄O₁.₅ on 4H-SiC", "family": "amorphous insulators on GaN and silicon carbide", "design": {"channel": "4H-SiC", "host": "Sm", "guest": "Al", "share": 0.4, "nitrogen": 0}, "what": "one periodic stack of amorphous Sm₀.₆Al₀.₄O₁.₅ and 4H-SiC(0001), with two interfaces", "formula": "Al16Sm24C120H24O72Si120", "method": "Quenched from the melt with the learned potential PET-MAD, and partly relaxed in r²SCAN (our DFT code) with the channel's inner planes held. The barriers use this stack's line-up, HSE06 edges for the channel, and dielectric-dependent PBE0 edges for the vibrating glass. The channel is two mirrored halves, whose backs are capped with hydrogen and face each other across a gap.", "check_against_measurements": {"summary": "Barriers for holes were compared with 18 photoemission values from three groups, mostly of simple oxides on GaN. A change of insulator within one group's values was 0.63 eV off, against 1.03 eV for predicting no change, but among the metal oxides alone it was hardly better than predicting no change. Barriers for electrons failed the same check (1.6 eV off, no better than no change), and oxynitrides, the interface's own dipole and the other properties are unchecked.", "properties": {"barrier for holes": {"bar": "missed, with an error in a change of 0.63 eV, where 0.5 was allowed and predicting no change gives 1.03", "least_change_taken_as_resolved": "0.65 eV"}}, "failed": {"barrier for electrons": "an error in a change of 1.63 eV, against a bar of 0.50 and 1.60 for predicting no change"}}, "known_limit": "Against 12 measured cases on GaN and SiC, ten of this method's conduction edges were within about 0.8 eV, as often high as low. MgO's was about 3 eV too low, and that of an oxide of Al and Ti 1.5 eV too high. So a change in the barrier for electrons between insulators was no better than predicting none. Where our DFT code holds a lanthanide's 4f shell in the core, it uses pslibrary's PAW files with an added f projector. That projector was set by agreement with VASP, so a repeat in VASP isn't wholly independent.", "caveats": ["The learned potential treated Sm as Y. DFT has Sm with its 4f shell in the core, so the edges leave out any 4f levels.", "By our own rule, a cell is partly crystallised if its cations' strongest Bragg peak is over half a perfect crystal's. Glassy ones have 0.15 to 0.4 of it, and some lie between.", "The hybrid's gaps of these glasses can miss those of real films by about 2 eV either way. Silica's is 9.9 eV against a measured 8.9 (Afanas'ev and Stesmans, 2000), and MgO's barriers on GaN are 2.3 eV for holes and 0.1 for electrons, against a measured 1.2 and 2.8 (Supardan and colleagues, 2019)."], "quench_ps": 13.8, "partly_crystallised": false, "strongest_bragg_peak_of_the_cations": 0.296, "barriers_ev": {"electrons": 0.443, "holes": 2.44}, "r2scan_gap_at_one_k_point_ev": 3.025, "largest_force_left_ev_angstrom": 0.113, "structure_from_learned_potential": {"lattice_angstrom": [[9.228, 5.328, 0.0], [-9.228, 5.328, 0.0], [0.0, 0.0, 44.229]], "sites_fractional": [["Si", 0.9941, 0.4951, 0.6212], ["Si", 0.1607, 0.8321, 0.6203], ["Si", 0.0001, 0.0031, 0.6197], ["Si", 0.1735, 0.3383, 0.6204], ["Si", 0.3367, 0.665, 0.62], ["Si", 0.3311, 0.1629, 0.6209], ["Si", 0.5044, 0.5057, 0.6185], ["Si", 0.6678, 0.8355, 0.6194], ["Si", 0.4968, 0.9961, 0.6195], ["Si", 0.664, 0.3322, 0.621], ["Si", 0.8329, 0.6699, 0.6198], ["Si", 0.8336, 0.171, 0.6194], ["C", 0.165, 0.6648, 0.6077], ["C", 0.3296, 0.9968, 0.6057], ["C", 0.167, 0.1679, 0.6061], ["C", 0.3362, 0.5016, 0.6045], ["C", 0.5004, 0.832, 0.6054], ["C", 0.4984, 0.3329, 0.6068], ["C", 0.67, 0.6705, 0.6045], ["C", 0.8338, 0.0034, 0.606], ["C", 0.6646, 0.1666, 0.6056], ["C", 0.8317, 0.501, 0.6066], ["C", 0.9983, 0.8352, 0.6054], ["C", 0.0028, 0.3355, 0.606], ["Si", 0.1662, 0.6661, 0.5635], ["Si", 0.3324, 0.9993, 0.563], ["Si", 0.1668, 0.1669, 0.5631], ["Si", 0.3337, 0.5002, 0.5624], ["Si", 0.5, 0.8328, 0.5627], ["Si", 0.4996, 0.3328, 0.5633], ["Si", 0.6674, 0.6674, 0.5623], ["Si", 0.8334, 0.0007, 0.5628], ["Si", 0.6661, 0.1667, 0.5629], ["Si", 0.833, 0.5, 0.5632], ["Si", 0.9997, 0.8338, 0.5626], ["Si", 0.0007, 0.334, 0.563], ["C", 0.1667, 0.5, 0.5486], ["C", 0.3333, 0.8333, 0.5486], ["C", 0.1667, 1.0, 0.5486], ["C", 0.3333, 0.3333, 0.5486], ["C", 0.5, 0.6667, 0.5486], ["C", 0.5, 0.1667, 0.5486], ["C", 0.6667, 0.5, 0.5486], ["C", 0.8333, 0.8333, 0.5486], ["C", 0.6667, 1.0, 0.5486], ["C", 0.8333, 0.3333, 0.5486], ["C", 0.0, 0.6667, 0.5486], ["C", 0.0, 0.1667, 0.5486], ["Si", 0.1667, 0.5, 0.5057], ["Si", 0.3333, 0.8333, 0.5057], ["Si", 0.1667, 1.0, 0.5057], ["Si", 0.3333, 0.3333, 0.5057], ["Si", 0.5, 0.6667, 0.5057], ["Si", 0.5, 0.1667, 0.5057], ["Si", 0.6667, 0.5, 0.5057], ["Si", 0.8333, 0.8333, 0.5057], ["Si", 0.6667, 1.0, 0.5057], ["Si", 0.8333, 0.3333, 0.5057], ["Si", 0.0, 0.6667, 0.5057], ["Si", 0.0, 0.1667, 0.5057], ["C", 0.1667, 0.6667, 0.4915], ["C", 0.3333, 0.0, 0.4915], ["C", 0.1667, 0.1667, 0.4915], ["C", 0.3333, 0.5, 0.4915], ["C", 0.5, 0.8333, 0.4915], ["C", 0.5, 0.3333, 0.4915], ["C", 0.6667, 0.6667, 0.4915], ["C", 0.8333, 0.0, 0.4915], ["C", 0.6667, 0.1667, 0.4915], ["C", 0.8333, 0.5, 0.4915], ["C", 0.0, 0.8333, 0.4915], ["C", 0.0, 0.3333, 0.4915], ["Si", 0.1667, 0.6667, 0.4488], ["Si", 0.3333, 0.0, 0.4488], ["Si", 0.1667, 0.1667, 0.4488], ["Si", 0.3333, 0.5, 0.4488], ["Si", 0.5, 0.8333, 0.4488], ["Si", 0.5, 0.3333, 0.4488], ["Si", 0.6667, 0.6667, 0.4488], ["Si", 0.8333, 0.0, 0.4488], ["Si", 0.6667, 0.1667, 0.4488], ["Si", 0.8333, 0.5, 0.4488], ["Si", 0.0, 0.8333, 0.4488], ["Si", 0.0, 0.3333, 0.4488], ["C", 1.0, 0.5, 0.4347], ["C", 0.1667, 0.8333, 0.4347], ["C", 0.0, 0.0, 0.4347], ["C", 0.1667, 0.3333, 0.4347], ["C", 0.3333, 0.6667, 0.4347], ["C", 0.3333, 0.1667, 0.4347], ["C", 0.5, 0.5, 0.4347], ["C", 0.6667, 0.8333, 0.4347], ["C", 0.5, 1.0, 0.4347], ["C", 0.6667, 0.3333, 0.4347], ["C", 0.8333, 0.6667, 0.4347], ["C", 0.8333, 0.1667, 0.4347], ["Si", 1.0, 0.5, 0.3919], ["Si", 0.1667, 0.8333, 0.3919], ["Si", 0.0, 0.0, 0.3919], ["Si", 0.1667, 0.3333, 0.3919], ["Si", 0.3333, 0.6667, 0.3919], ["Si", 0.3333, 0.1667, 0.3919], ["Si", 0.5, 0.5, 0.3919], ["Si", 0.6667, 0.8333, 0.3919], ["Si", 0.5, 1.0, 0.3919], ["Si", 0.6667, 0.3333, 0.3919], ["Si", 0.8333, 0.6667, 0.3919], ["Si", 0.8333, 0.1667, 0.3919], ["C", 0.1667, 0.6667, 0.3776], ["C", 0.3333, 0.0, 0.3776], ["C", 0.1667, 0.1667, 0.3776], ["C", 0.3333, 0.5, 0.3776], ["C", 0.5, 0.8333, 0.3776], ["C", 0.5, 0.3333, 0.3776], ["C", 0.6667, 0.6667, 0.3776], ["C", 0.8333, 0.0, 0.3776], ["C", 0.6667, 0.1667, 0.3776], ["C", 0.8333, 0.5, 0.3776], ["C", 0.0, 0.8333, 0.3776], ["C", 0.0, 0.3333, 0.3776], ["H", 0.1667, 0.6667, 0.3534], ["H", 0.3333, 0.0, 0.3534], ["H", 0.1667, 0.1667, 0.3534], ["H", 0.3333, 0.5, 0.3534], ["H", 0.5, 0.8333, 0.3534], ["H", 0.5, 0.3333, 0.3534], ["H", 0.6667, 0.6667, 0.3534], ["H", 0.8333, 0.0, 0.3534], ["H", 0.6667, 0.1667, 0.3534], ["H", 0.8333, 0.5, 0.3534], ["H", 0.0, 0.8333, 0.3534], ["H", 0.0, 0.3333, 0.3534], ["Si", 0.0008, 0.5049, 0.9991], ["Si", 0.164, 0.8371, 0.9987], ["Si", 0.9985, 0.0028, 0.9986], ["Si", 0.1692, 0.3381, 0.0003], ["Si", 0.3323, 0.6716, 0.0005], ["Si", 0.3348, 0.1721, 0.9977], ["Si", 0.5004, 0.5029, 0.0044], ["Si", 0.6664, 0.8344, 0.9983], ["Si", 0.4971, 0.0008, 0.998], ["Si", 0.6673, 0.338, 0.0001], ["Si", 0.8329, 0.6689, 0.9999], ["Si", 0.8334, 0.1701, 0.9995], ["C", 0.1667, 0.6718, 0.0137], ["C", 0.3323, 0.0034, 0.0127], ["C", 0.167, 0.1692, 0.0129], ["C", 0.332, 0.5047, 0.0154], ["C", 0.5004, 0.8365, 0.0131], ["C", 0.4995, 0.334, 0.0148], ["C", 0.6686, 0.6709, 0.0148], ["C", 0.8325, 0.0021, 0.0133], ["C", 0.6647, 0.168, 0.0131], ["C", 0.8339, 0.5032, 0.0142], ["C", 0.9988, 0.8365, 0.0135], ["C", 0.0011, 0.3368, 0.0135], ["Si", 0.1666, 0.6677, 0.0567], ["Si", 0.3332, 0.0007, 0.0561], ["Si", 0.1667, 0.1668, 0.0563], ["Si", 0.3324, 0.5008, 0.0577], ["Si", 0.5003, 0.8343, 0.0564], ["Si", 0.4997, 0.3324, 0.0572], ["Si", 0.6678, 0.6682, 0.0573], ["Si", 0.8332, 0.0003, 0.0564], ["Si", 0.666, 0.1665, 0.0564], ["Si", 0.8335, 0.5006, 0.0568], ["Si", 0.9999, 0.834, 0.0565], ["Si", 0.0001, 0.3338, 0.0566], ["C", 0.1667, 0.5, 0.071], ["C", 0.3333, 0.8333, 0.071], ["C", 0.1667, 1.0, 0.071], ["C", 0.3333, 0.3333, 0.071], ["C", 0.5, 0.6667, 0.071], ["C", 0.5, 0.1667, 0.071], ["C", 0.6667, 0.5, 0.071], ["C", 0.8333, 0.8333, 0.071], ["C", 0.6667, 1.0, 0.071], ["C", 0.8333, 0.3333, 0.071], ["C", 0.0, 0.6667, 0.071], ["C", 0.0, 0.1667, 0.071], ["Si", 0.1667, 0.5, 0.1139], ["Si", 0.3333, 0.8333, 0.1139], ["Si", 0.1667, 1.0, 0.1139], ["Si", 0.3333, 0.3333, 0.1139], ["Si", 0.5, 0.6667, 0.1139], ["Si", 0.5, 0.1667, 0.1139], ["Si", 0.6667, 0.5, 0.1139], ["Si", 0.8333, 0.8333, 0.1139], ["Si", 0.6667, 1.0, 0.1139], ["Si", 0.8333, 0.3333, 0.1139], ["Si", 0.0, 0.6667, 0.1139], ["Si", 0.0, 0.1667, 0.1139], ["C", 0.1667, 0.6667, 0.1281], ["C", 0.3333, 0.0, 0.1281], ["C", 0.1667, 0.1667, 0.1281], ["C", 0.3333, 0.5, 0.1281], ["C", 0.5, 0.8333, 0.1281], ["C", 0.5, 0.3333, 0.1281], ["C", 0.6667, 0.6667, 0.1281], ["C", 0.8333, 0.0, 0.1281], ["C", 0.6667, 0.1667, 0.1281], ["C", 0.8333, 0.5, 0.1281], ["C", 0.0, 0.8333, 0.1281], ["C", 0.0, 0.3333, 0.1281], ["Si", 0.1667, 0.6667, 0.1708], ["Si", 0.3333, 0.0, 0.1708], ["Si", 0.1667, 0.1667, 0.1708], ["Si", 0.3333, 0.5, 0.1708], ["Si", 0.5, 0.8333, 0.1708], ["Si", 0.5, 0.3333, 0.1708], ["Si", 0.6667, 0.6667, 0.1708], ["Si", 0.8333, 0.0, 0.1708], ["Si", 0.6667, 0.1667, 0.1708], ["Si", 0.8333, 0.5, 0.1708], ["Si", 0.0, 0.8333, 0.1708], ["Si", 0.0, 0.3333, 0.1708], ["C", 1.0, 0.5, 0.1849], ["C", 0.1667, 0.8333, 0.1849], ["C", 0.0, 0.0, 0.1849], ["C", 0.1667, 0.3333, 0.1849], ["C", 0.3333, 0.6667, 0.1849], ["C", 0.3333, 0.1667, 0.1849], ["C", 0.5, 0.5, 0.1849], ["C", 0.6667, 0.8333, 0.1849], ["C", 0.5, 1.0, 0.1849], ["C", 0.6667, 0.3333, 0.1849], ["C", 0.8333, 0.6667, 0.1849], ["C", 0.8333, 0.1667, 0.1849], ["Si", 1.0, 0.5, 0.2277], ["Si", 0.1667, 0.8333, 0.2277], ["Si", 0.0, 0.0, 0.2277], ["Si", 0.1667, 0.3333, 0.2277], ["Si", 0.3333, 0.6667, 0.2277], ["Si", 0.3333, 0.1667, 0.2277], ["Si", 0.5, 0.5, 0.2277], ["Si", 0.6667, 0.8333, 0.2277], ["Si", 0.5, 1.0, 0.2277], ["Si", 0.6667, 0.3333, 0.2277], ["Si", 0.8333, 0.6667, 0.2277], ["Si", 0.8333, 0.1667, 0.2277], ["C", 0.1667, 0.6667, 0.242], ["C", 0.3333, 0.0, 0.242], ["C", 0.1667, 0.1667, 0.242], ["C", 0.3333, 0.5, 0.242], ["C", 0.5, 0.8333, 0.242], ["C", 0.5, 0.3333, 0.242], ["C", 0.6667, 0.6667, 0.242], ["C", 0.8333, 0.0, 0.242], ["C", 0.6667, 0.1667, 0.242], ["C", 0.8333, 0.5, 0.242], ["C", 0.0, 0.8333, 0.242], ["C", 0.0, 0.3333, 0.242], ["H", 0.1667, 0.6667, 0.2662], ["H", 0.3333, 0.0, 0.2662], ["H", 0.1667, 0.1667, 0.2662], ["H", 0.3333, 0.5, 0.2662], ["H", 0.5, 0.8333, 0.2662], ["H", 0.5, 0.3333, 0.2662], ["H", 0.6667, 0.6667, 0.2662], ["H", 0.8333, 0.0, 0.2662], ["H", 0.6667, 0.1667, 0.2662], ["H", 0.8333, 0.5, 0.2662], ["H", 0.0, 0.8333, 0.2662], ["H", 0.0, 0.3333, 0.2662], ["Sm", 0.1601, 0.1756, 0.9284], ["Sm", 0.6904, 0.0881, 0.8567], ["O", 0.6705, 0.3297, 0.658], ["O", 0.1385, 0.9583, 0.7077], ["Sm", 0.3013, 0.8206, 0.9277], ["O", 0.5224, 0.5393, 0.6549], ["O", 0.2276, 0.7552, 0.8269], ["O", 0.1969, 0.5118, 0.8615], ["Sm", 0.8771, 0.3525, 0.9297], ["Sm", 0.7829, 0.0167, 0.6933], ["Sm", 0.2951, 0.1131, 0.8585], ["O", 0.9736, 0.9807, 0.9036], ["Sm", 0.1547, 0.0819, 0.7812], ["Al", 0.9144, 0.4414, 0.8131], ["Al", 0.8116, 0.7624, 0.7429], ["O", 0.6972, 0.3914, 0.9061], ["O", 0.7249, 0.189, 0.7721], ["O", 0.9599, 0.2186, 0.8499], ["Sm", 0.4323, 0.0742, 0.6908], ["O", 0.8532, 0.3895, 0.7205], ["O", 0.6579, 0.9274, 0.7336], ["O", 0.6667, 0.8311, 0.9615], ["O", 0.2317, 0.3421, 0.8179], ["O", 0.6942, 0.1358, 0.9064], ["Al", 0.9932, 0.8505, 0.6787], ["O", 0.736, 0.9507, 0.8283], ["O", 0.1966, 0.3562, 0.9627], ["O", 0.7917, 0.689, 0.8287], ["O", 0.0299, 0.2921, 0.9108], ["O", 0.4831, 0.9923, 0.9604], ["O", 0.6663, 0.346, 0.9629], ["O", 0.4883, 0.5943, 0.8289], ["Sm", 0.8628, 0.8907, 0.8592], ["O", 0.2384, 0.525, 0.7092], ["O", 0.0477, 0.4116, 0.797], ["O", 0.9866, 0.8463, 0.7613], ["O", 0.837, 0.186, 0.6564], ["O", 0.4914, 0.5056, 0.9677], ["O", 0.0005, 0.5086, 0.9628], ["Al", 0.6432, 0.641, 0.8044], ["O", 0.5328, 0.6379, 0.7062], ["Sm", 0.1718, 0.1785, 0.6922], ["Al", 0.6938, 0.2337, 0.7362], ["Al", 0.414, 0.3804, 0.8214], ["O", 0.539, 0.2484, 0.7434], ["O", 0.8345, 0.8212, 0.7039], ["O", 0.6696, 0.1531, 0.7008], ["Sm", 0.4819, 0.4321, 0.7404], ["O", 0.4853, 0.9808, 0.6557], ["O", 0.2012, 0.3535, 0.6569], ["Sm", 0.7844, 0.9972, 0.9284], ["Sm", 0.6459, 0.536, 0.9322], ["O", 0.558, 0.4548, 0.7928], ["O", 0.0455, 0.6719, 0.7263], ["Al", 0.3515, 0.518, 0.9493], ["O", 0.0808, 0.9598, 0.8331], ["O", 0.894, 0.5358, 0.7822], ["O", 0.3504, 0.1903, 0.8084], ["Al", 0.1621, 0.8541, 0.7375], ["Sm", 0.2906, 0.5821, 0.8077], ["Al", 0.8085, 0.3177, 0.6781], ["Sm", 0.4808, 0.6761, 0.8765], ["O", 0.6747, 0.8857, 0.8853], ["O", 0.5048, 0.3524, 0.8522], ["O", 0.9766, 0.573, 0.8432], ["O", 0.2186, 0.2437, 0.8801], ["O", 0.232, 0.2398, 0.7466], ["O", 0.8318, 0.6896, 0.6579], ["Sm", 0.9835, 0.802, 0.9267], ["O", 0.3427, 0.5318, 0.7641], ["O", 0.487, 0.0428, 0.8267], ["O", 0.1553, 0.8348, 0.9614], ["O", 0.7529, 0.3154, 0.8312], ["O", 0.6769, 0.8362, 0.6567], ["O", 0.3234, 0.1439, 0.6575], ["Sm", 0.5739, 0.2449, 0.797], ["O", 0.8332, 0.1751, 0.9624], ["O", 0.7772, 0.6798, 0.8943], ["O", 0.0002, 0.9997, 0.6576], ["Al", 0.0421, 0.2578, 0.8145], ["O", 0.4481, 0.8151, 0.7858], ["Sm", 0.1644, 0.6529, 0.6856], ["O", 0.6948, 0.7545, 0.7728], ["Al", 0.1639, 0.6644, 0.8657], ["O", 0.0898, 0.7041, 0.8993], ["O", 0.9851, 0.1861, 0.7124], ["O", 0.4319, 0.5339, 0.9143], ["Al", 0.3623, 0.8971, 0.8039], ["O", 0.337, 0.6488, 0.6571], ["Al", 0.6716, 0.6873, 0.6777], ["Sm", 0.1109, 0.3545, 0.745], ["O", 0.3794, 0.3617, 0.6983], ["O", 0.3409, 0.1827, 0.9603], ["Al", 0.8816, 0.5421, 0.7421], ["O", 0.7401, 0.5754, 0.7358], ["O", 0.239, 0.9095, 0.7767], ["O", 0.3249, 0.0389, 0.9036], ["O", 0.9768, 0.1328, 0.7852], ["Al", 0.1107, 0.3264, 0.8748], ["Sm", 0.0186, 0.7564, 0.8083], ["Sm", 0.5237, 0.1731, 0.9295], ["O", 0.3311, 0.6637, 0.9621], ["Al", 0.3632, 0.5058, 0.6804], ["O", 0.321, 0.8568, 0.718], ["Sm", 0.4407, 0.741, 0.7367], ["Sm", 0.7282, 0.9863, 0.7804], ["O", 0.3514, 0.772, 0.883], ["Sm", 0.7405, 0.4943, 0.8623], ["O", 0.9976, 0.004, 0.9612], ["O", 0.1279, 0.8159, 0.6577], ["O", 0.9734, 0.478, 0.6593], ["O", 0.828, 0.6685, 0.9623]]}, "structure_after_r2scan": {"lattice_angstrom": [[9.228, 5.328, 0.0], [-9.228, 5.328, 0.0], [0.0, 0.0, 44.229]], "sites_fractional": [["Si", 0.9918, 0.4913, 0.6203], ["Si", 0.1599, 0.8304, 0.6196], ["Si", 0.9976, 0.9991, 0.6189], ["Si", 0.1723, 0.3352, 0.6193], ["Si", 0.3379, 0.6622, 0.6195], ["Si", 0.3286, 0.1592, 0.6198], ["Si", 0.5031, 0.501, 0.6173], ["Si", 0.6655, 0.8299, 0.6182], ["Si", 0.4964, 0.9933, 0.6195], ["Si", 0.6624, 0.329, 0.6204], ["Si", 0.8317, 0.6657, 0.6186], ["Si", 0.833, 0.1682, 0.6184], ["C", 0.1647, 0.6623, 0.608], ["C", 0.3296, 0.994, 0.6052], ["C", 0.1646, 0.1646, 0.6055], ["C", 0.3355, 0.4987, 0.6039], ["C", 0.4994, 0.8297, 0.6049], ["C", 0.497, 0.3293, 0.6061], ["C", 0.6687, 0.6662, 0.6036], ["C", 0.8319, 0.9999, 0.6055], ["C", 0.6637, 0.1639, 0.6052], ["C", 0.8303, 0.4976, 0.6059], ["C", 0.9971, 0.8324, 0.6047], ["C", 0.0022, 0.333, 0.6053], ["Si", 0.1664, 0.6657, 0.5635], ["Si", 0.3325, 0.9987, 0.5628], ["Si", 0.1662, 0.1663, 0.5628], ["Si", 0.3337, 0.4998, 0.5621], ["Si", 0.4998, 0.8325, 0.5625], ["Si", 0.4994, 0.3321, 0.563], ["Si", 0.6672, 0.6667, 0.5618], ["Si", 0.833, 0.0001, 0.5626], ["Si", 0.6657, 0.1661, 0.5628], ["Si", 0.8325, 0.4993, 0.5629], ["Si", 0.9996, 0.8334, 0.5624], ["Si", 0.0007, 0.3336, 0.5627], ["C", 0.1667, 0.5, 0.5486], ["C", 0.3333, 0.8333, 0.5486], ["C", 0.1667, 1.0, 0.5486], ["C", 0.3333, 0.3333, 0.5486], ["C", 0.5, 0.6667, 0.5486], ["C", 0.5, 0.1667, 0.5486], ["C", 0.6667, 0.5, 0.5486], ["C", 0.8333, 0.8333, 0.5486], ["C", 0.6667, 1.0, 0.5486], ["C", 0.8333, 0.3333, 0.5486], ["C", 0.0, 0.6667, 0.5486], ["C", 0.0, 0.1667, 0.5486], ["Si", 0.1667, 0.5, 0.5057], ["Si", 0.3333, 0.8333, 0.5057], ["Si", 0.1667, 1.0, 0.5057], ["Si", 0.3333, 0.3333, 0.5057], ["Si", 0.5, 0.6667, 0.5057], ["Si", 0.5, 0.1667, 0.5057], ["Si", 0.6667, 0.5, 0.5057], ["Si", 0.8333, 0.8333, 0.5057], ["Si", 0.6667, 1.0, 0.5057], ["Si", 0.8333, 0.3333, 0.5057], ["Si", 0.0, 0.6667, 0.5057], ["Si", 0.0, 0.1667, 0.5057], ["C", 0.1667, 0.6667, 0.4915], ["C", 0.3333, 0.0, 0.4915], ["C", 0.1667, 0.1667, 0.4915], ["C", 0.3333, 0.5, 0.4915], ["C", 0.5, 0.8333, 0.4915], ["C", 0.5, 0.3333, 0.4915], ["C", 0.6667, 0.6667, 0.4915], ["C", 0.8333, 0.0, 0.4915], ["C", 0.6667, 0.1667, 0.4915], ["C", 0.8333, 0.5, 0.4915], ["C", 0.0, 0.8333, 0.4915], ["C", 0.0, 0.3333, 0.4915], ["Si", 0.1667, 0.6667, 0.4488], ["Si", 0.3333, 0.0, 0.4488], ["Si", 0.1667, 0.1667, 0.4488], ["Si", 0.3333, 0.5, 0.4488], ["Si", 0.5, 0.8333, 0.4488], ["Si", 0.5, 0.3333, 0.4488], ["Si", 0.6667, 0.6667, 0.4488], ["Si", 0.8333, 0.0, 0.4488], ["Si", 0.6667, 0.1667, 0.4488], ["Si", 0.8333, 0.5, 0.4488], ["Si", 0.0, 0.8333, 0.4488], ["Si", 0.0, 0.3333, 0.4488], ["C", 1.0, 0.5, 0.4347], ["C", 0.1667, 0.8333, 0.4347], ["C", 0.0, 0.0, 0.4347], ["C", 0.1667, 0.3333, 0.4347], ["C", 0.3333, 0.6667, 0.4347], ["C", 0.3333, 0.1667, 0.4347], ["C", 0.5, 0.5, 0.4347], ["C", 0.6667, 0.8333, 0.4347], ["C", 0.5, 1.0, 0.4347], ["C", 0.6667, 0.3333, 0.4347], ["C", 0.8333, 0.6667, 0.4347], ["C", 0.8333, 0.1667, 0.4347], ["Si", 1.0, 0.5, 0.3919], ["Si", 0.1667, 0.8333, 0.3919], ["Si", 0.0, 0.0, 0.3919], ["Si", 0.1667, 0.3333, 0.3919], ["Si", 0.3333, 0.6667, 0.3919], ["Si", 0.3333, 0.1667, 0.3919], ["Si", 0.5, 0.5, 0.3919], ["Si", 0.6667, 0.8333, 0.3919], ["Si", 0.5, 1.0, 0.3919], ["Si", 0.6667, 0.3333, 0.3919], ["Si", 0.8333, 0.6667, 0.3919], ["Si", 0.8333, 0.1667, 0.3919], ["C", 0.1667, 0.6667, 0.3776], ["C", 0.3333, 0.0, 0.3776], ["C", 0.1667, 0.1667, 0.3776], ["C", 0.3333, 0.5, 0.3776], ["C", 0.5, 0.8333, 0.3776], ["C", 0.5, 0.3333, 0.3776], ["C", 0.6667, 0.6667, 0.3776], ["C", 0.8333, 0.0, 0.3776], ["C", 0.6667, 0.1667, 0.3776], ["C", 0.8333, 0.5, 0.3776], ["C", 0.0, 0.8333, 0.3776], ["C", 0.0, 0.3333, 0.3776], ["H", 0.1667, 0.6667, 0.3534], ["H", 0.3333, 0.0, 0.3534], ["H", 0.1667, 0.1667, 0.3534], ["H", 0.3333, 0.5, 0.3534], ["H", 0.5, 0.8333, 0.3534], ["H", 0.5, 0.3333, 0.3534], ["H", 0.6667, 0.6667, 0.3534], ["H", 0.8333, 0.0, 0.3534], ["H", 0.6667, 0.1667, 0.3534], ["H", 0.8333, 0.5, 0.3534], ["H", 0.0, 0.8333, 0.3534], ["H", 0.0, 0.3333, 0.3534], ["Si", 0.0029, 0.5052, 0.0], ["Si", 0.1669, 0.8361, 0.9996], ["Si", 0.9998, 0.0015, 0.9991], ["Si", 0.1682, 0.3357, 0.001], ["Si", 0.3333, 0.6692, 0.0017], ["Si", 0.3371, 0.1711, 0.9992], ["Si", 0.4997, 0.5009, 0.005], ["Si", 0.6661, 0.8317, 0.9988], ["Si", 0.4989, 0.9989, 0.9992], ["Si", 0.6687, 0.3386, 0.0009], ["Si", 0.8346, 0.6683, 0.0007], ["Si", 0.8343, 0.1715, 0.0], ["C", 0.1685, 0.6711, 0.0145], ["C", 0.3341, 0.0023, 0.0135], ["C", 0.1678, 0.168, 0.0134], ["C", 0.3318, 0.5024, 0.0161], ["C", 0.5013, 0.8346, 0.0139], ["C", 0.5009, 0.334, 0.0156], ["C", 0.6689, 0.6689, 0.0151], ["C", 0.833, 0.0017, 0.0132], ["C", 0.6655, 0.1679, 0.0136], ["C", 0.8357, 0.503, 0.0148], ["C", 0.0008, 0.8359, 0.0138], ["C", 0.0019, 0.3365, 0.0141], ["Si", 0.1669, 0.6676, 0.057], ["Si", 0.3334, 0.0004, 0.0564], ["Si", 0.1666, 0.1665, 0.0566], ["Si", 0.3322, 0.5003, 0.058], ["Si", 0.5004, 0.8338, 0.0568], ["Si", 0.5001, 0.3325, 0.0576], ["Si", 0.6678, 0.6677, 0.0574], ["Si", 0.8331, 0.0001, 0.0563], ["Si", 0.6661, 0.1665, 0.0566], ["Si", 0.8338, 0.5005, 0.0571], ["Si", 0.0002, 0.8338, 0.0567], ["Si", 0.0003, 0.3337, 0.0568], ["C", 0.1667, 0.5, 0.071], ["C", 0.3333, 0.8333, 0.071], ["C", 0.1667, 1.0, 0.071], ["C", 0.3333, 0.3333, 0.071], ["C", 0.5, 0.6667, 0.071], ["C", 0.5, 0.1667, 0.071], ["C", 0.6667, 0.5, 0.071], ["C", 0.8333, 0.8333, 0.071], ["C", 0.6667, 1.0, 0.071], ["C", 0.8333, 0.3333, 0.071], ["C", 0.0, 0.6667, 0.071], ["C", 0.0, 0.1667, 0.071], ["Si", 0.1667, 0.5, 0.1139], ["Si", 0.3333, 0.8333, 0.1139], ["Si", 0.1667, 1.0, 0.1139], ["Si", 0.3333, 0.3333, 0.1139], ["Si", 0.5, 0.6667, 0.1139], ["Si", 0.5, 0.1667, 0.1139], ["Si", 0.6667, 0.5, 0.1139], ["Si", 0.8333, 0.8333, 0.1139], ["Si", 0.6667, 1.0, 0.1139], ["Si", 0.8333, 0.3333, 0.1139], ["Si", 0.0, 0.6667, 0.1139], ["Si", 0.0, 0.1667, 0.1139], ["C", 0.1667, 0.6667, 0.1281], ["C", 0.3333, 0.0, 0.1281], ["C", 0.1667, 0.1667, 0.1281], ["C", 0.3333, 0.5, 0.1281], ["C", 0.5, 0.8333, 0.1281], ["C", 0.5, 0.3333, 0.1281], ["C", 0.6667, 0.6667, 0.1281], ["C", 0.8333, 0.0, 0.1281], ["C", 0.6667, 0.1667, 0.1281], ["C", 0.8333, 0.5, 0.1281], ["C", 0.0, 0.8333, 0.1281], ["C", 0.0, 0.3333, 0.1281], ["Si", 0.1667, 0.6667, 0.1708], ["Si", 0.3333, 0.0, 0.1708], ["Si", 0.1667, 0.1667, 0.1708], ["Si", 0.3333, 0.5, 0.1708], ["Si", 0.5, 0.8333, 0.1708], ["Si", 0.5, 0.3333, 0.1708], ["Si", 0.6667, 0.6667, 0.1708], ["Si", 0.8333, 0.0, 0.1708], ["Si", 0.6667, 0.1667, 0.1708], ["Si", 0.8333, 0.5, 0.1708], ["Si", 0.0, 0.8333, 0.1708], ["Si", 0.0, 0.3333, 0.1708], ["C", 1.0, 0.5, 0.1849], ["C", 0.1667, 0.8333, 0.1849], ["C", 0.0, 0.0, 0.1849], ["C", 0.1667, 0.3333, 0.1849], ["C", 0.3333, 0.6667, 0.1849], ["C", 0.3333, 0.1667, 0.1849], ["C", 0.5, 0.5, 0.1849], ["C", 0.6667, 0.8333, 0.1849], ["C", 0.5, 1.0, 0.1849], ["C", 0.6667, 0.3333, 0.1849], ["C", 0.8333, 0.6667, 0.1849], ["C", 0.8333, 0.1667, 0.1849], ["Si", 1.0, 0.5, 0.2277], ["Si", 0.1667, 0.8333, 0.2277], ["Si", 0.0, 0.0, 0.2277], ["Si", 0.1667, 0.3333, 0.2277], ["Si", 0.3333, 0.6667, 0.2277], ["Si", 0.3333, 0.1667, 0.2277], ["Si", 0.5, 0.5, 0.2277], ["Si", 0.6667, 0.8333, 0.2277], ["Si", 0.5, 1.0, 0.2277], ["Si", 0.6667, 0.3333, 0.2277], ["Si", 0.8333, 0.6667, 0.2277], ["Si", 0.8333, 0.1667, 0.2277], ["C", 0.1667, 0.6667, 0.242], ["C", 0.3333, 0.0, 0.242], ["C", 0.1667, 0.1667, 0.242], ["C", 0.3333, 0.5, 0.242], ["C", 0.5, 0.8333, 0.242], ["C", 0.5, 0.3333, 0.242], ["C", 0.6667, 0.6667, 0.242], ["C", 0.8333, 0.0, 0.242], ["C", 0.6667, 0.1667, 0.242], ["C", 0.8333, 0.5, 0.242], ["C", 0.0, 0.8333, 0.242], ["C", 0.0, 0.3333, 0.242], ["H", 0.1667, 0.6667, 0.2662], ["H", 0.3333, 0.0, 0.2662], ["H", 0.1667, 0.1667, 0.2662], ["H", 0.3333, 0.5, 0.2662], ["H", 0.5, 0.8333, 0.2662], ["H", 0.5, 0.3333, 0.2662], ["H", 0.6667, 0.6667, 0.2662], ["H", 0.8333, 0.0, 0.2662], ["H", 0.6667, 0.1667, 0.2662], ["H", 0.8333, 0.5, 0.2662], ["H", 0.0, 0.8333, 0.2662], ["H", 0.0, 0.3333, 0.2662], ["Sm", 0.1752, 0.1705, 0.9284], ["Sm", 0.6741, 0.0677, 0.8581], ["O", 0.6678, 0.3253, 0.6574], ["O", 0.1264, 0.9384, 0.7079], ["Sm", 0.3111, 0.8101, 0.9282], ["O", 0.5211, 0.5293, 0.6537], ["O", 0.2245, 0.7443, 0.8268], ["O", 0.1854, 0.49, 0.8612], ["Sm", 0.8932, 0.3634, 0.9282], ["Sm", 0.7709, 0.0027, 0.6907], ["Sm", 0.2964, 0.0917, 0.8572], ["O", 0.9857, 0.975, 0.9032], ["Sm", 0.1536, 0.0701, 0.7779], ["Al", 0.9109, 0.4212, 0.8137], ["Al", 0.8066, 0.7436, 0.7409], ["O", 0.7017, 0.3901, 0.9064], ["O", 0.7367, 0.1834, 0.7702], ["O", 0.9586, 0.1838, 0.8502], ["Sm", 0.4311, 0.0817, 0.691], ["O", 0.8582, 0.3787, 0.7195], ["O", 0.6486, 0.9222, 0.7328], ["O", 0.6646, 0.8225, 0.962], ["O", 0.2297, 0.3241, 0.8173], ["O", 0.6964, 0.1322, 0.9074], ["Al", 0.9877, 0.8425, 0.6774], ["O", 0.699, 0.9065, 0.8295], ["O", 0.1912, 0.3508, 0.9634], ["O", 0.7915, 0.6824, 0.8266], ["O", 0.0303, 0.2743, 0.9103], ["O", 0.4894, 0.9871, 0.9618], ["O", 0.6695, 0.3505, 0.9639], ["O", 0.4867, 0.5733, 0.8282], ["Sm", 0.8685, 0.8912, 0.8582], ["O", 0.2384, 0.5069, 0.7071], ["O", 0.0424, 0.3907, 0.7982], ["O", 0.9791, 0.8232, 0.7594], ["O", 0.8396, 0.1852, 0.6552], ["O", 0.4845, 0.4985, 0.9685], ["O", 0.0086, 0.5154, 0.9637], ["Al", 0.6409, 0.63, 0.8033], ["O", 0.5327, 0.6266, 0.7048], ["Sm", 0.1632, 0.1716, 0.6919], ["Al", 0.6969, 0.2204, 0.7347], ["Al", 0.4126, 0.3651, 0.8203], ["O", 0.539, 0.2317, 0.7413], ["O", 0.8287, 0.807, 0.7026], ["O", 0.671, 0.1501, 0.6987], ["Sm", 0.4787, 0.425, 0.7395], ["O", 0.4867, 0.9765, 0.6557], ["O", 0.2005, 0.3502, 0.6558], ["Sm", 0.7992, 0.0007, 0.9303], ["Sm", 0.6463, 0.5358, 0.9333], ["O", 0.5596, 0.4448, 0.7921], ["O", 0.0608, 0.6468, 0.7319], ["Al", 0.3457, 0.5102, 0.9505], ["O", 0.0828, 0.9479, 0.8316], ["O", 0.8733, 0.5014, 0.7826], ["O", 0.3514, 0.1807, 0.8053], ["Al", 0.1601, 0.8371, 0.7371], ["Sm", 0.288, 0.5695, 0.8085], ["Al", 0.8075, 0.3123, 0.6768], ["Sm", 0.4936, 0.6705, 0.8758], ["O", 0.6784, 0.8846, 0.8881], ["O", 0.5036, 0.3313, 0.8504], ["O", 0.9754, 0.5568, 0.8426], ["O", 0.2273, 0.2366, 0.8788], ["O", 0.2249, 0.237, 0.7438], ["O", 0.8302, 0.6808, 0.6567], ["Sm", 0.9935, 0.7948, 0.9265], ["O", 0.3346, 0.5195, 0.7636], ["O", 0.4757, 0.0297, 0.8267], ["O", 0.1638, 0.8343, 0.9623], ["O", 0.7552, 0.2932, 0.8323], ["O", 0.671, 0.8204, 0.655], ["O", 0.3135, 0.1349, 0.6558], ["Sm", 0.5806, 0.2385, 0.7957], ["O", 0.8362, 0.183, 0.9632], ["O", 0.7711, 0.6768, 0.8925], ["O", 0.9916, 0.9904, 0.6568], ["Al", 0.0415, 0.2385, 0.815], ["O", 0.4472, 0.8063, 0.7858], ["Sm", 0.165, 0.6466, 0.6836], ["O", 0.6829, 0.7315, 0.7697], ["Al", 0.1614, 0.646, 0.8655], ["O", 0.0843, 0.6709, 0.8998], ["O", 0.97, 0.1716, 0.7131], ["O", 0.4197, 0.523, 0.915], ["Al", 0.358, 0.8842, 0.8035], ["O", 0.3437, 0.6444, 0.6565], ["Al", 0.6698, 0.6748, 0.6761], ["Sm", 0.0921, 0.351, 0.7446], ["O", 0.3864, 0.3475, 0.6955], ["O", 0.3481, 0.1811, 0.9622], ["Al", 0.8822, 0.5251, 0.7427], ["O", 0.7456, 0.5607, 0.7334], ["O", 0.2392, 0.8958, 0.7754], ["O", 0.3138, 0.0223, 0.9059], ["O", 0.9691, 0.1095, 0.7869], ["Al", 0.1099, 0.307, 0.8745], ["Sm", 0.0155, 0.7399, 0.8066], ["Sm", 0.5281, 0.1705, 0.9307], ["O", 0.3323, 0.658, 0.9636], ["Al", 0.3644, 0.4945, 0.6788], ["O", 0.317, 0.8519, 0.7163], ["Sm", 0.4323, 0.7309, 0.7357], ["Sm", 0.7211, 0.9692, 0.7805], ["O", 0.3516, 0.7624, 0.8804], ["Sm", 0.7393, 0.4863, 0.8613], ["O", 1.0, 0.0015, 0.9617], ["O", 0.1245, 0.8141, 0.6568], ["O", 0.9676, 0.4718, 0.6581], ["O", 0.8327, 0.6696, 0.9633]]}, "definitions": "The barrier for holes is the channel's valence edge less the insulator's, and that for electrons is the insulator's conduction edge less the channel's. By our own rule, the glass's valence edge passes over one filled level for every 20 anions, which in oxides usually puts it 0.2 to 0.7 eV under the highest, and with nitrogen can put it further. Its conduction edge passes over up to as many empty levels that are spread over fewer than ten atoms.", "run_times": ["r²SCAN and HSE06 on the channel's crystal in our DFT code (8 atoms): 8 s on 16 vCPUs (Intel Xeon).", "melt, quench and vibrations of the glass with PET-MAD, 6 runs (105 atoms): 971 to 1,984 s each on 4 vCPUs (AMD EPYC, Intel Xeon).", "r²SCAN relaxation of the glass in our DFT code, 6 runs (105 atoms): 151 to 386 s each on 16 vCPUs (Intel Xeon).", "levels of the glass in our DFT code, once with HSE06 and twice with dielectric-dependent PBE0, 6 runs (105 atoms): 282 to 460 s each on 16 vCPUs (Intel Xeon).", "melt and quench of the insulator on the channel with PET-MAD, 10 runs (280 atoms): 544 to 1,414 s each on 16 vCPUs (AMD EPYC, Intel Xeon).", "r²SCAN relaxation of the stack in our DFT code, 10 runs (376 atoms): 192 to 633 s each on 16 vCPUs (Intel Xeon)."]}